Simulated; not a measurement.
{"formula": "VPt3", "space_group": "Pm-3m", "property": "surface energy and work function", "of": {"face": "(1 0 0)", "termination": "half a plane of Pt, with VPt at 1.95 Å beneath it as cut"}, "method": {"name": "r²SCAN on a slab", "program": "dft", "known_error": "In our r²SCAN tests on four faces of Fe and Ni, work functions were 0.25 to 1.0 eV too low, and Fe's mean surface energy matched measurement; other magnets' are untested."}, "notes": ["The slab was started in the crystal's magnetic order, and no other was tried at the face.", "The surface stress is rough: in our test on one face of a metal, it went from 0.8 to 1.9 N/m with the mesh and the thickness.", "The moments are sizes, for each element's outermost atoms, however deep those lie. Each is within a sphere whose radius is about 0.4 of its atom's shortest bond, so a change in that bond at the face changes the value by that alone.", "The cut leaves half of one plane on each side, and a face that ends in a whole plane can have very different values.", "The cut breaks 39.5 Pt–Pt (2.76 Å) and 26.3 V–Pt (2.76 Å) bonds per nm², for the two new faces together.", "The slab is bare and stoichiometric. A learned potential (PET-OMat) chose its cut and starting positions, from which r²SCAN relaxed it. A reconstruction may have been missed, and no other thickness was tried.", "The values leave out spin–orbit coupling.", "The remaining notes are on the crystal's structure and ground state.", "r²SCAN can give a metal moments that are too large, or that the real one lacks, and can choose the wrong order."], "values": {"surface_energy_J_per_m2": 2.35, "work_function_eV": 4.96, "tensile_surface_stress_averaged_over_directions_N_per_m": 2.7, "outer_atoms_move_out_from_slab_middle_A": {"Pt": -0.34}, "moment_within_spheres_of_topmost_atoms_μB": {"V": 1.15}, "their_moment_within_spheres_in_the_crystal_μB": {"V": 1.69}}, "structure": {"cell": {"a": 3.899}, "sites": [["V", "1a", 0, 0, 0], ["Pt", "3c", 0, 0.5, 0.5]], "relaxed_in": "r²SCAN", "starting_structure": "a measured one from the Crystallography Open Database", "slab": {"atoms": 24, "thickness_A": 11.7, "surface_cell": {"a": 5.51, "b": 5.51, "gamma": 90.0}}}, "ground_state": {"method": "r²SCAN", "program": "dft", "energy_above_hull_meV_per_atom": 0, "magnetic_order": "ferromagnetic"}, "notes_on_the_results": {"notes": ["Another cut of this face gives 2.36 J/m², as the mean of its two sides."]}, "run_times": {"this_property": ["The learned potential PET-OMat, first guess at the structure, which DFT may not use (4 atoms): 7 s on 4 vCPUs (Intel Xeon).", "The learned potential PET-OMat, screening and relaxations of candidate slabs, 3 runs (at most 96 atoms): from 23 s (1 face) to 53 s (8 faces) on 16 vCPUs, summing to 1.7 min.", "r²SCAN relaxation in a fixed cell, 5 runs (spin-polarised, cell with vacuum): from 2.2 min (12 atoms, 100 k-points, 4 steps) to 14 min (32 atoms, 35 k-points, 5 steps) on 16 vCPUs (AMD EPYC), summing to 29 min.", "r²SCAN single point, 7 runs (spin-polarised): from 57 s (8 atoms, 1,700 k-points) to 6.3 min (32 atoms, 70 k-points, cell with vacuum) on 16 vCPUs (AMD EPYC), summing to 20 min.", "r²SCAN single point, 3 runs (4 atoms, spin-polarised): from 40 s (3,332 k-points) to 2.2 min (3,360 k-points) on 4 vCPUs (AMD EPYC), summing to 4.7 min.", "Together these used 14 vCPU-hours.", "These runs were for 5 cuts of its faces together."]}}